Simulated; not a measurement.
{"molecule": "Sn(OAc)2", "what": "The cross section and rate for the ionisation of bis(acetato)tin by electrons, with its polarisability, in the gas", "formula": "C4H6O4Sn", "ligands": {"OAc": "acetato"}, "about": "Each species is calculated as one molecule in vacuum, in its lowest form found. Molecules are chosen to fill series, and some have never been made.", "series": ["The ions of M(OAc)2, in the gas", "The ions of SnX2, in the gas"], "method": {"structure": "The lowest form found of the neutral, a singlet, from starts that the learned potential OrbMol-v2 proposed. It was relaxed in ωB97X-D3(BJ), in PySCF.", "cross_section": "The binary-encounter-Bethe (BEB) model of Kim and Rudd (Phys. Rev. A 50, 3954), a formula with no fitted constant, on the binding and kinetic energies of Hartree–Fock orbitals from PySCF 2.15.1. Those are in def2-TZVP. The level with the largest share (92%) of the orbital that ωB97X-D3(BJ)'s ion lacks is moved to ωB97M-V's vertical ionisation energy, as is any that lies above that, and the others keep Hartree–Fock's energies, which are often too deep. The rates depend strongly on those levels, so they're rougher than the peak. It's the total over all the ions that a collision gives, but leaves out excitation followed by autoionisation. Orbitals of like energies are listed together. Atoms beyond Ne have that basis uncontracted, and SBKJC core potentials, after Huo and Kim (Chem. Phys. Lett. 319, 576). Ionisation from those cores is left out.", "on_G₀W₀'s_levels": "The same sum, on ωB97X-D3(BJ)'s orbitals in that basis, with their binding energies from PySCF's G₀W₀ (density-fitted, by analytic continuation), and with no level moved. Each estimates a band of the photoelectron spectrum, without spin–orbit coupling, though beyond about 20 eV a real band often breaks up into satellites. Levels that DFT puts deeper than 40 eV only keep DFT's energies, and are marked so. A level's make-up is Löwdin's, in the free atoms' orbitals.", "dipole_and_polarisability": "ωB97M-V without its VV10 term, in PySCF, with all electrons in x2c-TZVPPall and diffuse functions. The polarisability is the electronic part alone, from the dipole in small static fields."}, "checks_against_measurements": ["On 13 measured peak cross sections of main-group molecules (etchants, CO2 and halides of Si, Ga, Ge and Sn), BEB on Hartree–Fock's levels is off by a mean of 1.54 Å² (20.6%), and it misses the limits that were set beforehand (20% in values, 50% in their differences, and 85% of those with the right sign). Its mean signed error is -9.8%, and its largest is 3.71 Å². Its differences between related molecules are 38% off, and 10 of the 11 that are clearly not zero have the right sign. On those 13, BEB on G₀W₀'s levels is off by 22.7%, and misses the limits too. On 7 more (alcohols, oxides of nitrogen and C2H2), which are too few to judge, the two are off by 12.5% and 20.6%, or 16.1% and 19.5% with a rough value for SiMe4.", "The rates, and the cross sections away from the peak, aren't checked.", "On 240 measured photoelectron bands up to 20 eV, of 50 small closed-shell molecules with no metal (matched in order), G₀W₀ is off by a mean of 0.24 eV (1.6%) and at most 1.0 eV, which passes the limit of 3% that was set beforehand. On 58 measured first bands of closed shells, many with heavy atoms, G₀W₀ is off by a mean of 0.15 eV (1.3%) and at most 0.5 eV, which passes the limit of 3% that was set beforehand. Radicals' aren't checked.", "On 16 measured polarisabilities (of hydrides, halides, three metallocenes and OsO4), ωB97M-V is off by a mean of 0.31 Å³ (3.6%), which passes the limit of 6% that was set beforehand, as do its trends. It had no case like this one, so this counts as unchecked."], "vertical_ionisation_energy_eV": {"ωB97M-V": 9.24, "PBE0-D3(BJ)": 9.04, "r²SCAN-D4": 8.86, "B2GP-PLYP-D3(BJ)": 9.24}, "Hartree–Fock_orbitals_[binding_eV,kinetic_eV,electrons]": [[9.6, 27.6, 2, "moved to the ionisation energy"], [12.7, 62.5, 6], [13.1, 59.6, 4], [15.1, 36.0, 4], [15.5, 35.7, 4], [15.6, 32.9, 2], [17.3, 37.5, 2], [17.7, 39.1, 2], [18.3, 51.9, 4], [18.8, 51.7, 4], [20.8, 60.4, 2], [21.3, 51.9, 2], [27.7, 38.5, 4], [36.0, 77.1, 4], [39.4, 66.6, 4], [308.0, 436.0, 8], [559.4, 794.4, 8]], "BEB_cross_section_Å²": {"10 eV": 0.132, "12 eV": 0.489, "15 eV": 1.47, "20 eV": 4.49, "30 eV": 9.89, "50 eV": 14.9, "70 eV": 16.5, "100 eV": 16.6, "200 eV": 13.8, "500 eV": 8.42, "1000 eV": 5.19}, "its_peak": {"eV": 86, "Å²": 16.7}, "BEB_rate_coefficient_for_Maxwellian_electrons_m³_per_s": {"kT = 2 eV": {"value": 2.9e-16, "with_the_methods'_highest_and_lowest_ionisation_energies": [2.9e-16, 3.5e-16]}, "kT = 3 eV": {"value": 2.4e-15, "with_the_methods'_highest_and_lowest_ionisation_energies": [2.4e-15, 2.7e-15]}, "kT = 5 eV": {"value": 1.7e-14, "with_the_methods'_highest_and_lowest_ionisation_energies": [1.7e-14, 1.8e-14]}, "kT = 10 eV": {"value": 9.8e-14, "with_the_methods'_highest_and_lowest_ionisation_energies": [9.8e-14, 1e-13]}}, "on_G₀W₀'s_levels": {"G₀W₀_levels_[binding_eV,kinetic_eV,electrons,make-up]": [[9.4, 34.6, 2, "34% Sn 5s, 32% O 2p"], [11.0, 66.6, 2, "94% O 2p"], [11.3, 64.4, 6, "96% O 2p"], [11.8, 57.0, 2, "67% O 2p, 20% C 2p"], [14.0, 37.7, 4, "43% C 2p, 28% O 2p"], [14.5, 33.8, 4, "44% C 2p, 20% H 1s"], [14.5, 38.5, 2, "44% C 2p, 28% H 1s"], [16.1, 38.4, 4, "48% C 2p, 37% O 2p"], [16.2, 51.3, 4, "50% O 2p, 30% C 2p"], [16.5, 57.7, 2, "61% O 2p"], [16.7, 51.0, 2, "55% O 2p, 22% C 2p"], [18.4, 58.2, 2, "35% O 2p"], [19.0, 46.6, 2, "36% O 2p"], [24.3, 39.2, 4, "48% C 2s, 24% H 1s"], [30.2, 78.4, 4, "68% O 2s, 28% C 2p"], [33.3, 66.7, 4, "52% O 2s, 24% C 2s"], [281.7, 435.5, 8, "99% C 1s", "DFT's"], [523.0, 793.8, 8, "100% O 1s", "DFT's"]], "BEB_cross_section_Å²": {"10 eV": 0.0925, "12 eV": 0.599, "15 eV": 2.16, "20 eV": 6.09, "30 eV": 12.2, "50 eV": 17.7, "70 eV": 19.2, "100 eV": 19.2, "200 eV": 15.8, "500 eV": 9.54, "1000 eV": 5.85}, "its_peak": {"eV": 82, "Å²": 19.4}, "BEB_rate_coefficient_for_Maxwellian_electrons_m³_per_s": {"kT = 2 eV": 3.7e-16, "kT = 3 eV": 3.2e-15, "kT = 5 eV": 2.2e-14, "kT = 10 eV": 1.2e-13}, "agreement": "Its first level, at 9.36 eV, is 1% above ωB97M-V's vertical ionisation energy. Its peak is 16% above that on Hartree–Fock's levels, and its rate at kT = 3 eV is 33% above theirs."}, "in_ωB97M-V": {"dipole_moment_D": 0.93, "mean_polarisability_Å³": 14.7}, "atoms_in_ωB97X-D3(BJ)_Å": "Sn 0.000 0.000 0.000; O -0.571 -0.010 2.257; C 0.643 -0.202 2.522; C 1.137 -0.335 3.934; O 1.488 -0.264 1.555; H 1.636 0.606 4.213; H 0.302 -0.517 4.621; H 1.883 -1.140 3.999; O 0.031 2.147 0.298; C 1.079 2.339 -0.422; C 1.607 3.736 -0.590; O 1.646 1.347 -0.947; H 0.776 4.442 -0.721; H 2.140 4.011 0.333; H 2.305 3.786 -1.434", "run_times": ["ωB97X-D3(BJ) relaxations of a neutral species, with its vibrations, and its single points in four functionals and with spin–orbit coupling, and its ions at that structure, its Hartree–Fock orbitals and its dipole in small fields, in PySCF (15 atoms): 915 s on 8 vCPUs (AMD EPYC).", "ωB97X-D3(BJ) single points of a neutral and its cation, with the neutral's Hartree–Fock orbitals and G0W0 levels, in PySCF (15 atoms): 136 s on 8 vCPUs (AMD EPYC)."]}